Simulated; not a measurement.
{"formula": "Y3Sc2Al3O12", "space_group": "Ia-3d", "property": "the gap in a hybrid whose exact exchange follows the crystal's screening at every distance", "method": {"name": "a range-separated dielectric-dependent hybrid, starting from the crystal as relaxed in r²SCAN", "program": "dft", "run_in": "DD-RSH-CAM with spin–orbit coupling", "in_general": "DD-RSH-CAM (Chen et al., 2018, Phys. Rev. Materials 2, 073803) has full exact exchange at short range, and at long range a share 1/ε∞, by r²SCAN. Elements beyond Ni bring spin–orbit coupling, except beside some lanthanides. Zero-point motion is omitted. On 37 semiconductors without O or Cu, at measured cells, its mean error was 0.16 eV, and plain HSE06's 0.22. Many oxides' gaps are 0.5 to 1 eV too wide. The DFT code gives the permittivity, the screening and the levels. Our own scripts fit the range, and find the band edges, taking levels between the k-mesh's points from a like hybrid of shorter range."}, "notes": ["The DFT code calculated the crystal as relaxed in r²SCAN, with no atom moved, and made its orbitals self-consistent in the dielectric-dependent hybrid DD-RSH-CAM. Here its share of exact exchange falls from 100% at short range to 27.3% at long range, and the rest is PBE's. The share is half way down when two electrons are 0.34 Å apart.", "The share at long range is the inverse of the electronic permittivity, which by perturbation theory in r²SCAN is 3.66."], "values": {"band_gap_by_DD-RSH-CAM_in_eV": 7.73, "excess_of_the_least_direct_gap_over_the_band_gap_by_DD-RSH-CAM_in_eV": 0, "electronic_permittivity_by_r²SCAN": 3.66, "inverse_range_of_the_screening_in_Å⁻¹": 1.42}, "structure": {"cell": {"a": 12.333}, "sites": [["Y", "24c", 0.125, 0, 0.25], ["Sc", "16a", 0, 0, 0], ["Al", "24d", 0.375, 0, 0.25], ["O", "96h", 0.0315, 0.0568, 0.6568]], "relaxed_in": "r²SCAN", "starting_structure": "a calculated one from the Materials Project"}, "notes_on_the_results": {"notes": ["The inverse range, μ = 1.42 Å⁻¹, is fitted to the screening, as calculated at 2122 wavevectors in the random-phase approximation on r²SCAN's bands.", "Band gap in DD-RSH-CAM, with spin–orbit coupling: 7.73 eV, direct, at Γ. Without the coupling the band gap is the same."]}, "run_times": {"this_calculation": ["r²SCAN DFPT permittivity and Born charges with their ground state (80 atoms, 3×3×3 k-mesh, further k-points of its own for the field's response): 57 s on 16 vCPUs (AMD EPYC).", "RPA@r²SCAN dielectric matrix at one q-point with its ground state (80 atoms, 1 k-point, 3,913 empty bands, 100 eV screening cutoff): 4.7 min on 16 vCPUs (AMD EPYC).", "DD-RSH-CAM single point (80 atoms, 2×2×2 k-mesh): 4.0 min on 32 vCPUs (AMD EPYC).", "DD-RSH-CAM's screened stand-in single point with band energies (80 atoms, 2×2×2 k-mesh, bands at 1 k-point): 5.1 min on 32 vCPUs (Intel Xeon).", "r²SCAN+SOC single point with band energies (80 atoms, 2×2×2 k-mesh, with a search for the band edges over many further k-points): 59 s on 16 vCPUs (AMD EPYC).", "DD-RSH-CAM+SOC single point (80 atoms, 2×2×2 k-mesh): 3.7 h on 32 vCPUs (Intel Xeon).", "Together these used 124 vCPU-hours."]}}